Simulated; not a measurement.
{"formula": "BaMg3TiN4", "space_group": "Cm", "property": "point defect", "of": {"defect": "O on N's site", "site": ["N", "2a", 0.2541, 0, 0.8546]}, "method": {"name": "HSE06 supercell at one k-point, with the atoms held where r²SCAN left them after a search in PBEsol, and corrected for its size", "program": "VASP 6.6.1, with our DFT code for the band gap and the permittivities, and pydefect 0.10.1 for the correction"}, "notes": ["Only the nearest neighbours are listed, so longer bonds may be left out.", "The remaining notes are on the crystal's structure and ground state.", "The gap in r²SCAN is typically 20 to 30% too narrow, by our tests."], "caution": "Some of these results are doubtful; see the notes after them.", "structure": {"cell": {"a": 11.807, "b": 3.516, "c": 8.434, "beta": 134.28}, "sites": [["Ba", "2a", 0, 0, 0], ["Mg", "2a", 0.1848, 0, 0.5553], ["Mg", "2a", 0.3748, 0, 0.1948], ["Mg", "2a", 0.651, 0, 0.8303], ["Ti", "2a", 0.8204, 0, 0.4572], ["N", "2a", 0.2541, 0, 0.8546], ["N", "2a", 0.4044, 0, 0.6183], ["N", "2a", 0.62, 0, 0.3696], ["N", "2a", 0.7781, 0, 0.1967]], "relaxed_in": "r²SCAN", "starting_structure": "a calculated one, made by putting other elements into a structure from the Materials Project or the Crystallography Open Database and relaxing it with the learned potential PET-OMat"}, "values": {"host_band_gap_eV": 3.33, "stable_charges": [1, 0], "further_charges_may_be_stable": true, "transition_levels": [{"charges": "+1/0", "above_valence_band_eV": 3.29, "below_conduction_band_eV": 0.04, "kind": "shallow donor"}]}, "ground_state": {"method": "r²SCAN", "program": "our DFT code", "energy_above_hull_meV_per_atom": 0, "magnetic_order": "none"}, "notes_on_the_results": {"notes": ["Charges from +1 to −1 were calculated, in a supercell of 72 atoms whose images lie 11.0 Å apart. There, at one mean-value k-point, away from Γ, VASP relaxed twelve defect structures with PBEsol, and then, with r²SCAN, the best at each charge that the defect held. A relaxation stops, often at its first step in the second functional, once it is predicted to gain under 4 meV more in the first or 8 meV in the second, and that gain is counted. One that runs out of steps may have up to 50 meV left. The size correction (after Kumagai and Oba) uses a static permittivity of 14.8 to 17.2 by axis. Of three sites it is on the one that is lowest at a charge of +1, by 0.51 and 0.74 eV in PBEsol. Its other charges were started only there, and on another site its levels may differ. Of the four sites that N has, only three were calculated.", "VASP then ran HSE06 on two of the defect's structures and on the perfect cell, with the atoms held. Those are the states that were stable in r²SCAN or might become so, and the hybrid hasn't tested any other charge. The valence-band top is the perfect cell's highest level, moved by r²SCAN's step from its k-point to the true top, and the gap of 3.3 eV is HSE06's by our DFT code.", "As the Fermi level rises through the gap, the defect's charge goes from +1 to 0. (+1/0) is shallow: no deeper state of its electron was found, and a hydrogen-like model with a calculated band mass of 0.72 free-electron masses binds it by roughly 0.038 eV. No negative state was found to be stable in the gap.", "Counting from the valence-band top, the study from r²SCAN's energies, in the same gap, has (+1/0) shallow, about 0.038 eV from the conduction-band bottom by a hydrogen-like model.", "At a charge of +1, it has 4 Mg at 2.03 to 2.24 Å and 2 Ba at 2.98 Å, where N had 4 Mg at 2.04 to 2.13 Å and 2 Ba at 2.84 Å.", "In HSE06 some of the charge is in a band at a charge of 0, so that state is left out.", "At a charge of −1 the extra electrons spread widely from each of the search's usual starting structures that settled in PBEsol, whose conduction band lies too low. So four distorted starting structures were relaxed again at a k-point where that band lies 0.20 eV higher. None gave a settled structure with those electrons localised in the gap. A DX centre isn't ruled out.", "These further numbers aren't settled. A state at a charge of 0 isn't counted, since some of the charge is in a band. If it is counted, then by HSE06's own states, at +1 and 0, (+1/0) lies 0.17 eV below the conduction-band bottom. The energy of so spread an electron depends on the cell. At its one k-point, the perfect crystal's lowest empty level lies 0.14 eV above the conduction-band bottom, and the electron gains up to 0.13 eV by exchange with itself.", "A shallow level's depth isn't the hybrid's own, since the model takes its mass and permittivity from the study in r²SCAN. HSE06 often makes so wide a gap too narrow, by a few tenths of an eV or, in the widest, by over 2 eV, so levels may lie further from one edge or both than is given, and one just inside the true gap may be missed."], "on_the_method": {"known_error": "Twenty donors' levels were 0.13 eV from measured ones on average, but the eight deeper than 0.1 eV were 0.3 off and the worst 1.2."}}, "run_times": {"this_property": ["Our DFT code, r²SCAN single point (9 atoms, 81 k-points): 16 s on 4 vCPUs (Intel Xeon).", "Our DFT code, HSE06 single point with band energies (9 atoms, 81 k-points, bands at 8 k-points): 83 s on 16 vCPUs (AMD EPYC).", "Our DFT code, r²SCAN single point with band energies (9 atoms, 192 k-points, bands at 4 k-points): 18 s on 4 vCPUs (Intel Xeon).", "Our DFT code, r²SCAN DFPT Γ-point phonons, permittivity and Born charges with their ground state (9 atoms, 144 k-points, further k-points of its own for the field's response): 22 s on 16 vCPUs (AMD EPYC).", "pydefect, finite-size charge corrections, 13 runs: 2 to 5 s each on 4 vCPUs (AMD EPYC), summing to 36 s.", "Its runs, timed or not, include those on the perfect crystal, and the semilocal search for the defect's structures."]}}